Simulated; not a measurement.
{"formula": "NaRuP2O7", "space_group": "C2", "property": "effective masses", "method": {"name": "r²SCAN without spin–orbit coupling or phonons, as the bare bands' conductivity masses, averaged over each edge's carriers at 300 K", "program": "The DFT code and BoltzTraP2 26.3.1"}, "notes": ["A carrier's mass is the harmonic mean over directions.", "The distance to the next band is the least at one k-point, among the states within 0.1 eV of the edge.", "A density-of-states mass is that of one band with both spins which would hold as many carriers.", "The moments are held in their order, which a real crystal may have lost at 300 K. Another order, even of nearly the same energy, can halve or double a heavy mass.", "Coordinates of k are in the reciprocal axes of the conventional cell.", "The remaining notes are on the crystal's structure and ground state.", "r²SCAN can choose the wrong magnetic order, or give one to a crystal that really has none."], "caution": "Some of these results are doubtful; see the notes after them.", "values": {"electron_mass_mₑ": 3.4, "electron_masses_by_direction_mₑ": {"at 26° from the normal to the ab plane": 2.8, "along b": 3.4, "at 4° from [10−1]": 4.6}, "electron_density_of_states_mass_mₑ": 1.9, "effective_density_of_conduction_states_at_300_K_per_cm3": 6.6e+19, "conduction_bottom_at": "zone-boundary point k = (0, 0, 0.5)", "distance_to_the_next_conduction_band_of_its_spin_eV": 1.92, "distance_to_the_conduction_bottom_of_the_other_spin_eV": 1.18, "hole_mass_mₑ": 3.3, "hole_masses_by_direction_mₑ": {"at 5° from c": 1.9, "along b": 4.7, "at 5° from the normal to the bc plane": 6.2}, "hole_density_of_states_mass_mₑ": 2.3, "effective_density_of_valence_states_at_300_K_per_cm3": 8.6e+19, "valence_top_at": "zone-boundary point k = (0, 1, 0.5)", "distance_to_the_next_valence_band_of_its_spin_eV": 0.38, "distance_to_the_valence_top_of_the_other_spin_eV": 0.34}, "structure": {"cell": {"a": 6.667, "b": 8.383, "c": 4.488, "beta": 101.25}, "sites": [["Na", "2a", 0, 0, 0], ["Ru", "2a", 0, 0.6191, 0], ["P", "4c", 0.2084, 0.2835, 0.4182], ["O", "2b", 0, 0.215, 0.5], ["O", "4c", 0.1388, 0.7966, 0.2816], ["O", "4c", 0.174, 0.4441, 0.2665], ["O", "4c", 0.2402, 0.6509, 0.7878]], "relaxed_in": "r²SCAN", "starting_structure": "a calculated one from the Open Quantum Materials Database"}, "ground_state": {"method": "r²SCAN", "program": "dft", "energy_above_hull_meV_per_atom": 35, "magnetic_order": "ferromagnetic", "kind_of_order_is_decided_in_this_method": false}, "notes_on_the_results": {"notes": ["The gap of these bands, 0.38 eV, is well under HSE06's, 2.07, but HSE06 can overstate the gaps of such compounds, so either may be the nearer.", "The real crystal may be a metal, without these band edges.", "The remaining notes are on the crystal's structure and ground state.", "The magnetic order is undecided, since the lowest states are too close to rank with confidence.", "The gap depends on the order: in r²SCAN and on the same k-points, another state, with opposed spins and no net moment, has a gap that is 0.14 eV wider.", "Without a U, the gap in r²SCAN of a compound with moments on an open d shell can be several times too narrow.", "The ground state leaves out spin–orbit coupling, which is strong on Ru, and can change or remove the moments, and with them the order and any gap."], "on_the_method": {"known_error": "We have no test on magnets or on bands as narrow as its electrons' and holes', whose masses depend strongly on the functional, and whose real carriers often hop as small polarons."}}, "run_times": {"this_property": ["r²SCAN single point with band energies, 5 runs (11 atoms, 324 k-points, spin-polarised): from 20 s (bands at 20 k-points) to 63 s (bands at 320 k-points) on 16 vCPUs (Intel Xeon), summing to 3.5 min.", "BoltzTraP2, band interpolation and Boltzmann transport (11 atoms, 4 bands, 392 irreducible k-points): 8 s on 4 vCPUs (Intel Xeon).", "Together these used 56 vCPU-minutes."]}}